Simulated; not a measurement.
{"formula": "K3AsSe3", "space_group": "P2_13", "property": "Bader charges", "method": {"name": "r²SCAN+rVV10, with Bader's analysis of the density", "program": "our DFT code", "known_error": "In our tests on over 100 crystals, our DFT code's and VASP's mean charges of an element differed by 0.01 e in the median, and by about 0.3 e at most, in perchlorates, where our DFT code's match a calculation with all the electrons."}, "notes": ["Sites are numbered by element in the order of the structure's list, and are given only where an element's atoms differ by 0.05 e or more.", "A Bader charge is not an oxidation state: in a salt it's usually smaller, and in an alloy it also counts how the atoms share the space.", "Our own script averages the atoms' charges, and gives any maximum of the density on a bond between two like atoms of a non-metal or metalloid to those atoms.", "The remaining notes are on the crystal's structure and ground state.", "The gap in r²SCAN+rVV10 is typically 20 to 30% too narrow, by our tests."], "structure": {"cell": {"a": 9.635}, "sites": [["K", "4a", 0.0755, 0.0755, 0.0755], ["K", "4a", 0.3139, 0.3139, 0.3139], ["K", "4a", 0.8188, 0.8188, 0.8188], ["As", "4a", 0.5248, 0.5248, 0.5248], ["Se", "12b", 0.0045, 0.2123, 0.3977]], "relaxed_in": "r²SCAN+rVV10", "starting_structure": "a calculated one from the Materials Project"}, "values": {"mean_charges_e": {"K": 0.8, "As": 0.46, "Se": -0.95}, "charges_of_unlike_sites_e": {"K1": 0.83, "K2": 0.78, "K3": 0.79}, "mean_basin_volumes_Å3": {"K": 22.3, "As": 28.0, "Se": 42.9}}, "ground_state": {"method": "r²SCAN+rVV10", "program": "our DFT code", "energy_above_hull_meV_per_atom": 0, "magnetic_order": "none"}, "run_times": {"this_property": ["Our DFT code, r²SCAN+rVV10 single point with Bader charges (28 atoms, 54 k-points): 23 s on 16 vCPUs (AMD EPYC)."]}}